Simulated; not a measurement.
{"formula": "Na4SnTe4", "space_group": "P2_12_12_1", "property": "electric field gradients and quadrupole couplings", "method": {"name": "r²SCAN+rVV10", "program": "dft", "known_error": "In our tests on 74 crystals, 83 quadrupole couplings of various elements lay typically 10% from the measured ones, and within 25% four times in five, though small ones can be far off."}, "notes": ["The gradients are for atoms at rest. Vzz is the tensor's principal value of largest size. A coupling is the size of eQVzz/h, for the isotope's tabulated quadrupole moment Q (Stone, IAEA, INDC(NDS)-0833, 2021). A site's number counts its element's sites in the structure's order.", "Spin–orbit coupling is left out, which can move the gradients at and beside Sn and Te. In our tests it moved some heavy elements' by next to nothing, and Bi's in Bi₂Se₃ by over half.", "The remaining notes are on the crystal's structure and ground state.", "The gap in r²SCAN+rVV10 is typically 20 to 30% too narrow, by our tests."], "caution": "Some of these results are doubtful; see the notes after them.", "values": {"sites": {"Na1": {"Vzz_1e21_V_per_m2": -0.58, "asymmetry": 0.79, "Vzz_axis": "at 55° to its shortest bond (to Te)", "isotope": "23Na", "quadrupole_coupling_size_MHz": 1.47, "highest_NQR_line_MHz": 0.807}, "Na2": {"Vzz_1e21_V_per_m2": 0.55, "asymmetry": 0.36, "Vzz_axis": "at 13° to its shortest bond (to Te)", "isotope": "23Na", "quadrupole_coupling_size_MHz": 1.39, "highest_NQR_line_MHz": 0.711}, "Na3": {"Vzz_1e21_V_per_m2": -0.85, "asymmetry": 0.6, "Vzz_axis": "towards a neighbouring Te", "isotope": "23Na", "quadrupole_coupling_size_MHz": 2.13, "highest_NQR_line_MHz": 1.13}, "Na4": {"Vzz_1e21_V_per_m2": 0.38, "asymmetry": 0.22, "Vzz_axis": "at 50° to its shortest bond (to Te)", "isotope": "23Na", "quadrupole_coupling_size_MHz": 0.957, "highest_NQR_line_MHz": 0.483}, "Sn": {"Vzz_1e21_V_per_m2": 2.26, "asymmetry": 0.93}, "Te1": {"Vzz_1e21_V_per_m2": 56.8, "asymmetry": 0.15}, "Te2": {"Vzz_1e21_V_per_m2": 50.1, "asymmetry": 0.11}, "Te3": {"Vzz_1e21_V_per_m2": 49.1, "asymmetry": 0.17}, "Te4": {"Vzz_1e21_V_per_m2": 49.9, "asymmetry": 0.12}}}, "structure": {"cell": {"a": 8.535, "b": 8.765, "c": 15.194}, "sites": [["Na", "4a", 0.0179, 0.0374, 0.0839], ["Na", "4a", 0.1236, 0.6396, 0.87], ["Na", "4a", 0.1296, 0.7643, 0.6346], ["Na", "4a", 0.1688, 0.6286, 0.132], ["Sn", "4a", 0.2188, 0.9305, 0.3733], ["Te", "4a", 0.02, 0.3436, 0.2381], ["Te", "4a", 0.0165, 0.9578, 0.7905], ["Te", "4a", 0.1454, 0.161, 0.4908], ["Te", "4a", 0.1855, 0.3212, 0.968]], "relaxed_in": "r²SCAN+rVV10", "starting_structure": "a measured one from the Crystallography Open Database"}, "ground_state": {"method": "r²SCAN+rVV10", "program": "dft", "energy_above_hull_meV_per_atom": 0, "magnetic_order": "none"}, "notes_on_the_results": {"notes": ["Where the asymmetry is near 1, Vzz's sign and axis say little."]}, "run_times": {"this_property": ["r²SCAN+rVV10 single point with electric field gradients (36 atoms, 36 k-points): 49 s on 16 vCPUs (AMD EPYC)."]}}